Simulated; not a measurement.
{"formula": "C7NBrF4", "space_group": "Pna2_1", "property": "band gap", "method": {"name": "HSE06, without phonons or spin–orbit coupling, but for the values that name the coupling", "program": "dft", "known_error": "In our tests on crystals of molecules or rare-gas atoms, HSE06's gap was 2 to 4.6 eV narrower than our G₀W₀'s and 3.8 narrower than one measured band gap, though 0.3 above one edge of absorption."}, "structure": {"cell": {"a": 14.193, "b": 8.222, "c": 6.024}, "sites": [["C", "4a", 0.0795, 0.23, 0], ["C", "4a", 0.0908, 0.3673, 0.1299], ["C", "4a", 0.113, 0.0801, 0.0721], ["C", "4a", 0.1336, 0.3574, 0.3385], ["C", "4a", 0.1417, 0.4968, 0.4743], ["C", "4a", 0.1562, 0.0693, 0.2788], ["C", "4a", 0.1665, 0.206, 0.4098], ["N", "4a", 0.1461, 0.6102, 0.5872], ["Br", "4a", 0.1062, 0.8974, 0.8896], ["F", "4a", 0.0366, 0.2438, 0.8047], ["F", "4a", 0.0612, 0.5101, 0.0552], ["F", "4a", 0.1904, 0.9288, 0.3508], ["F", "4a", 0.2101, 0.193, 0.6038]], "relaxed_in": "r²SCAN+rVV10", "starting_structure": "a measured one from the Crystallography Open Database"}, "values": {"band_gap_eV": 4.21, "gap_type": "direct", "valence_top_at": "Γ", "conduction_bottom_at": "Γ", "least_direct_gap_eV": 4.21, "band_gap_with_spin_orbit_eV": 4.2}, "ground_state": {"method": "r²SCAN+rVV10", "program": "dft", "energy_above_hull_meV_per_atom": 343, "band_gap_eV": 3.44, "magnetic_order": "none"}, "notes_on_the_results": {"notes": ["The gap with spin–orbit coupling is HSE06's, less the 0.01 eV that the coupling takes from the gap in r²SCAN on this structure.", "The remaining notes are on the crystal's structure and ground state.", "Its volume ends 6% smaller than in the measured structure from which it began. The calculation leaves out thermal and zero-point expansion."]}, "run_times": {"this_property": ["HSE06 single point with band energies (52 atoms, 8 k-points, bands at 4 k-points): 63 s on 16 vCPUs (Intel Xeon).", "r²SCAN single point (52 atoms, 18 k-points): 44 s on 4 vCPUs (Intel Xeon).", "r²SCAN single point (52 atoms, 60 k-points): 35 s on 16 vCPUs (Intel Xeon).", "r²SCAN single point with band energies, 2 runs (52 atoms, 18 k-points): 22 s (bands at 7 k-points) and 75 s (bands at 80 k-points) on 16 vCPUs (Intel Xeon).", "r²SCAN+SOC single point with band energies (52 atoms, 18 k-points, with a search for the band edges over many further k-points): 6.3 min on 16 vCPUs (Intel Xeon).", "Together these used 2.6 vCPU-hours.", "Of these, the runs added for a study of the band edges with spin–orbit coupling (methods run: r²SCAN, r²SCAN+SOC) used 2.3 vCPU-hours.", "A calculation may also rest on runs that weren't added for it."]}}